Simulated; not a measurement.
{"formula": "La3RuPd2", "space_group": "P4/mmm", "property": "optical response and colour of a metal", "method": {"name": "r²SCAN", "program": "dft", "known_error": "In our tests on 21 metals, its reflectance near 633 nm missed the measured one by 4 percentage points in the median, but by 19 to 28 in copper, TiN and AuAl₂, and in an earlier test by 38 in VN."}, "notes": ["The spectrum is that of independent particles, without local fields or spin–orbit coupling. The free electrons' damping isn't calculated, but taken as 0.1 eV. The transitions between bands are smeared by 0.1 eV, and their lifetimes, which would smooth peaks and dips, are left out.", "A reflectance is a flat surface's at normal incidence, and the colour is that of its mirror reflection in daylight. They and ε are means over polarisations. The film is free-standing and has that mean ε, and the sunlight is AM1.5G. The sphere is far smaller than the wavelength, and a value for a range is a mean over photon energy.", "r²SCAN misplaces the f levels of La, so the transitions from or to them are unreliable.", "The lowest plasmon is taken as the first energy at which ε₁ rises through zero with an ε₂ under 2, or under 5 if that zero is sharp. The strongest peak of energy loss can lie far higher. Over 8 eV ε₁ often grazes zero, so the plasmon can be many eV wide, and another zero could have counted. Its energy hasn't been tested against measurement."], "values": {"unscreened_plasma_energy_of_free_electrons_eV": 3.9, "least_unscreened_plasma_energy_over_polarisations_eV": 3.74, "polarisation_of_plasmon_and_onset": "along c", "lowest_plasmon_eV": 10.8, "interband_onset_eV": null, "reflectance_percent": {"450 nm": 50, "550 nm": 54, "633 nm": 56, "650 nm": 56}, "permittivity_at_633_nm": {"ε1": -0.07, "ε2": 22}, "interband_ε2": {"0.5 eV": 49, "0.75 eV": 37, "1 eV": 27, "1.25 eV": 25, "1.5 eV": 24, "2 eV": 22, "3 eV": 13, "5 eV": 9.4}, "plasmonic_quality_−ε1/ε2_at_633_nm": 0.0, "colour_CIELAB": {"L*": 79, "a*": 0, "b*": 4, "C*": 4}, "sunlight_absorbed_by_an_opaque_piece_percent": 43, "daylight_through_a_10_nm_film_percent": 23, "width_of_hyperbolic_range_eV": 0.0, "absorption_of_a_small_sphere_in_water_um2_per_um3": {"400 to 700 nm": 16, "700 to 1350 nm": 5.5}, "mean_interband_ε2_from_800_to_2500_nm": 31}, "structure": {"cell": {"a": 3.585, "c": 11.148}, "sites": [["La", "1a", 0, 0, 0], ["La", "2g", 0, 0, 0.3426], ["Ru", "1d", 0.5, 0.5, 0.5], ["Pd", "2h", 0.5, 0.5, 0.1641]], "relaxed_in": "r²SCAN", "starting_structure": "a calculated one from the Alexandria database"}, "ground_state": {"method": "r²SCAN", "program": "dft", "energy_above_hull_meV_per_atom": 59, "magnetic_order": "none"}, "notes_on_the_results": {"notes": ["The free electrons' plasma energy is 3.90 eV (3.7 across c and 4.2 along c). The plasmon is given for light polarised along c, where the crystal conducts best. That polarisation's ε₁ first rises through zero at 0.84 eV, but with an ε₂ of 30 that is too damped to count as a plasmon. The lowest zero that is sharp, or has little loss, is the plasmon at 10.80 eV.", "For light polarised along c, the ε₂ of the transitions between bands is already over 1 at 0.3 eV, the lowest energy that is looked at, so no onset is given. A clear window, in which it stays under 1 just above the plasmon, is looked for only where the plasmon lies under 5 eV.", "At 633 nm, by axis, ε is −1.6 + 23i across c and 2.9 + 22i along c. Depending on the polarisation, it reflects 57% across c and 53% along c, a contrast of 4 points.", "The absorption of a small sphere of it in water has no strong, clear peak between 0.5 and 5 eV, but rises to 56 μm² per μm³ by 5 eV. The sphere's plasmon needs ε₁ near −3.5 and a small ε₂.", "From 0.84 eV to 1.30 eV, ε₁ is negative for one polarisation and positive for another, and that is the widest of several such stretches. But to count as hyperbolic it has to be larger in size than ε₂ in both, and no such range is 0.05 eV wide. Within that stretch it comes nearest at 1.07 eV, where ε is −3.9 + 26i across c and 4.4 + 30i along c."]}, "run_times": {"this_property": ["r²SCAN single point with independent-particle optics (6 atoms, 432 k-points, 136 bands, k·p interpolation between the k-points): 78 s on 4 vCPUs (AMD EPYC)."]}}